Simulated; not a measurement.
{"formula": "C10H13BiCl2O2", "space_group": "P-1", "property": "refractive index and optical absorption", "method": {"name": "r²SCAN with spin–orbit coupling, by independent particles, with the shift that would give HSE06's gap without the coupling, and without excitons, local fields or phonons", "program": "dft", "known_error": "In our tests it missed 15 measured gaps of compounds of Tl, Pb or Bi by 0.4 eV on average, mostly too low, and eight refractive indices were 4% too high."}, "notes": ["Each transition is smeared by 0.1 eV, which limits how well an onset is placed.", "Local fields, which are strong in a molecule or a molecular ion, would lower the index most along its bonds, and can halve the birefringence, though they hardly changed a carbonate's.", "The onsets rest on HSE06's gap, which is too narrow in such crystals, and leave out excitons, which lower a real edge and so take back much of that error, or reverse it. In our two tests, that gap lay 0.3 and 0.4 eV above the measured edge of absorption.", "The remaining notes are on the crystal's structure and ground state.", "In a crystal of molecules, the gap in r²SCAN+rVV10 was typically 35 to 45% narrower than by G₀W₀ in our tests.", "With spin–orbit coupling a gap in r²SCAN+rVV10 is usually too narrow, so it needn't be nearer the real one than the gap without."], "values": {"refractive_index_at_long_wavelengths": 1.83, "electronic_permittivity": 3.34, "refractive_index_at_589_nm": 1.88, "refractive_index_at_589_nm_by_polarisation": {"at 46° from a": 1.81, "at 57° from c": 1.91, "at 42° from c": 1.93}, "birefringence_at_long_wavelengths": 0.109, "birefringence_at_589_nm": 0.116, "abbe_number": 21, "onset_of_direct_absorption_at_1_per_μm_eV": 4.0, "onset_above_band_gap_eV": 0.08, "onset_of_direct_absorption_at_10_per_μm_eV": 4.24, "direct_absorption_at_589_nm_per_μm": 0, "efficiency_of_an_ideal_solar_cell_0.5_μm_thick_by_direct_absorption_percent": 0.0}, "structure": {"cell": {"a": 8.327, "b": 8.783, "c": 9.289, "alpha": 66.95, "beta": 78.52, "gamma": 76.65}, "sites": [["H", "2i", 0.001, 0.5071, 0.2108], ["H", "2i", 0.0271, 0.2864, 0.2541], ["H", "2i", 0.0904, 0.7505, 0.933], ["H", "2i", 0.1128, 0.7957, 0.0988], ["H", "2i", 0.1303, 0.5941, 0.3741], ["H", "2i", 0.1996, 0.3931, 0.1618], ["H", "2i", 0.2401, 0.0278, 0.0524], ["H", "2i", 0.2919, 0.7094, 0.9944], ["H", "2i", 0.3225, 0.4848, 0.3118], ["H", "2i", 0.317, 0.6616, 0.527], ["H", "2i", 0.3717, 0.2846, 0.988], ["H", "2i", 0.3909, 0.5739, 0.7956], ["H", "2i", 0.4177, 0.9526, 0.941], ["C", "2i", 0.0869, 0.3877, 0.2462], ["C", "2i", 0.1711, 0.7929, 0.9834], ["C", "2i", 0.214, 0.4729, 0.4023], ["C", "2i", 0.2658, 0.4191, 0.5628], ["C", "2i", 0.2647, 0.2541, 0.6671], ["C", "2i", 0.2937, 0.0304, 0.9341], ["C", "2i", 0.3015, 0.2058, 0.8206], ["C", "2i", 0.3139, 0.5336, 0.6089], ["C", "2i", 0.345, 0.3216, 0.8679], ["C", "2i", 0.3544, 0.4838, 0.7607], ["Bi", "2i", 0.2257, 0.059, 0.5837], ["O", "2i", 0.1283, 0.35, 0.3996], ["O", "2i", 0.191, 0.9589, 0.8791], ["Cl", "2i", 0.1029, 0.9244, 0.3357], ["Cl", "2i", 0.4692, 0.1486, 0.3109]], "relaxed_in": "r²SCAN+rVV10", "starting_structure": "a measured one from the Crystallography Open Database"}, "ground_state": {"method": "r²SCAN+rVV10", "program": "dft", "energy_above_hull_meV_per_atom": 192, "magnetic_order": "none"}, "notes_on_the_results": {"notes": ["Every transition is moved up by 0.66 eV, which without the coupling would make the least direct gap 4.38 eV, as in HSE06. The coupling narrows r²SCAN's least direct gap by 0.44 eV, to 3.27 eV, which the shift makes 3.94 eV. It narrows r²SCAN's band gap by 0.45 eV, and the same change turns the 4.37 eV in HSE06 into 3.92 eV.", "Some polarisation reaches 1 per μm at 3.97 eV, and at 4.09 eV all of them do, a spread of 0.12 eV. The first polarisation lies at 13° from c and the last at 27° from b, 85° apart.", "Up to 11 eV, the mean ε₂, smoothed by 0.1 eV, has peaks of 1.5 at 4.4 eV, 5.0 at 5.6 eV and 2.3 at 7.2 eV.", "Without the coupling, by the same functional and shift, absorption would reach 1 per μm at 4.52 eV, which is 0.15 eV above its band gap of 4.37 eV; the spread between polarisations would be 0.20 eV; the index at 589 nm would be 1.86; the Abbe number would be 24.0; a film's efficiency would be 0.0%."]}, "run_times": {"this_property": ["r²SCAN single point, 2 runs (56 atoms): 6 s (3×3×3 k-mesh) and 12 s (80 k-points) on 16 vCPUs (AMD EPYC).", "r²SCAN single point with band energies, 3 runs (56 atoms, 3×3×3 k-mesh): from 9 s (bands at 15 k-points) to 18 s (bands at 78 k-points) on 16 vCPUs (AMD EPYC), summing to 42 s.", "HSE06 single point with band energies (56 atoms, 12 k-points, bands at 7 k-points): 32 s on 32 vCPUs (Intel Xeon).", "r²SCAN+SOC single point with band energies (56 atoms, 3×3×3 k-mesh, with a search for the band edges over many further k-points): 25 s on 16 vCPUs (AMD EPYC).", "r²SCAN+SOC single point with independent-particle optics (56 atoms, 3×3×3 k-mesh, 6×6×6 k-mesh for the optics, 472 bands): 9.4 min on 16 vCPUs (AMD EPYC).", "r²SCAN single point with independent-particle optics, 2 runs (56 atoms, 236 bands): 35 s (36 k-points, k·p interpolation between the k-points) and 56 s (3×3×3 k-mesh, 6×6×6 k-mesh for the optics) on 16 vCPUs (AMD EPYC).", "Together these used 3.6 vCPU-hours."]}}